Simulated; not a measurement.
{"formula": "Ba3LaAl8", "space_group": "R3m", "property": "relaxed structure and formation energy", "method": {"name": "r²SCAN", "program": "dft", "known_error": "On alloys and other crystals with few anions or none in our tests, it missed measured formation enthalpies by 0.05 eV per atom and volumes by 1.5% on average. Its competing phases and elements may have used any of our builds. Put on one zero, their energies agreed within 0.13 meV per atom in nine of ten, but about one magnetic run in fifty ended in another state."}, "notes": ["A learned potential took the relaxation's first steps, and DFT finished it. No distortion of lower symmetry was looked for, except any that an order of spins or orbitals brings, so the crystal may be unstable against one.", "The hull is built from a list of measured and predicted phases of these elements, in the same method. Most of those were relaxed by a learned potential and then loosely by DFT, which in a few left the potential's cell as it was.", "The states at the Fermi level are averaged over about 0.1 eV.", "A label such as Ba1 counts that element's sites, in the structure's order.", "The formation energy is relative to bcc Ba, double hcp La and fcc Al.", "Our list of phases has no other structure of this formula, so none was compared."], "structure": {"cell": {"a": 5.944, "c": 29.032}, "sites": [["Ba", "3a", 0, 0, 0], ["Ba", "3a", 0, 0, 0.1238], ["Ba", "3a", 0, 0, 0.498], ["La", "3a", 0, 0, 0.6233], ["Al", "3a", 0, 0, 0.3114], ["Al", "3a", 0, 0, 0.8105], ["Al", "9b", 0.166, 0.834, 0.897], ["Al", "9b", 0.1687, 0.8313, 0.3924]], "relaxed_in": "r²SCAN", "before_relaxation": {"source": "a calculated one from the Alexandria database", "space_group": "R3m", "cell": {"a": 5.961, "c": 29.145}, "sites": [["Ba", "3a", 0, 0, 0], ["Ba", "3a", 0, 0, 0.1236], ["Ba", "3a", 0, 0, 0.4988], ["La", "3a", 0, 0, 0.6235], ["Al", "3a", 0, 0, 0.3116], ["Al", "3a", 0, 0, 0.8109], ["Al", "9b", 0.1661, 0.8339, 0.8971], ["Al", "9b", 0.1688, 0.8312, 0.3926]]}}, "values": {"formation_energy_eV_per_atom": -0.301, "energy_above_hull_meV_per_atom": 58, "cohesive_energy_eV_per_atom": 3.53, "band_gap_eV": 0.0, "states_at_fermi_level_per_eV_per_atom": 0.39, "unenhanced_sommerfeld_coefficient_mJ_per_K2_per_mol_of_atoms": 0.91, "density_g_per_cm3": 4.3, "volume_Å3_per_atom": 24.67, "magnetic_order": "none", "dimensions_of_bonding": 3, "is_polar": true, "nearest_neighbours_Å": {"Al–Al": 2.92, "La–Al": 3.42, "Ba–Al": 3.43}, "neighbours": {"Ba1": "12 Al (6 at 3.43, 3 at 3.45 and 3 at 3.49 Å), 1 Ba at 3.59 Å and 3 La at 3.66 Å", "Ba2": "12 Al (3 at 3.48, 6 at 3.52 and 3 at 3.54 Å) and 4 Ba (1 at 3.59 and 3 at 3.63 Å)", "Ba3": "12 Al (3 at 3.48, 3 at 3.52 and 6 at 3.53 Å), 3 Ba at 3.63 Å and 1 La at 3.64 Å", "La": "12 Al (3 at 3.42, 6 at 3.44 and 3 at 3.49 Å) and 4 Ba (1 at 3.64 and 3 at 3.66 Å)", "Al1": "6 Al at 2.92 Å, 3 La at 3.49 Å and 3 Ba at 3.49 Å [icosahedron]", "Al2": "6 Al (3 at 2.99 and 3 at 3.04 Å) and 6 Ba at 3.48 Å [icosahedron]", "Al3": "6 Al at 2.92 to 3.04 Å, 2 La at 3.44 Å and 4 Ba (1 at 3.45, 2 at 3.53 and 1 at 3.54 Å) [icosahedron]", "Al4": "6 Al at 2.92 to 3.01 Å, 1 La at 3.42 Å and 5 Ba (2 at 3.43 and 3 at 3.52 Å) [icosahedron]"}, "lowest_mixture_of_other_formulas": [{"formula": "Ba21Al40", "space_group": "P31m", "share_of_atoms": 0.363, "formation_energy_eV_per_atom": -0.298, "structure_is_from": "the Materials Project"}, {"formula": "LaAl3", "space_group": "P6_3/mmc", "share_of_atoms": 0.333, "formation_energy_eV_per_atom": -0.481, "structure_is_from": "the Materials Project"}, {"formula": "Ba7Al10", "space_group": "R-3m", "share_of_atoms": 0.304, "formation_energy_eV_per_atom": -0.299, "structure_is_from": "the Materials Project"}], "energy_above_that_mixture_meV_per_atom": 58}, "notes_on_the_results": {"notes": ["No moments survive from a start with parallel spins."]}, "run_times": {"relaxation_and_ground_state": ["The learned potential PET-MAD, first guess at the structure, which DFT may not use (12 atoms): 28 s on 4 vCPUs (AMD EPYC).", "r²SCAN single point, 4 runs (12 atoms): from 13 s (108 k-points, light settings) to 33 s (338 k-points) on 4 vCPUs (Intel Xeon), summing to 92 s.", "r²SCAN relaxation (12 atoms, 196 k-points, 4 steps): 9 s on 16 vCPUs (AMD EPYC).", "r²SCAN single point with band energies (12 atoms, 196 k-points, bands at 98 k-points): 12 s on 16 vCPUs (AMD EPYC).", "Together these used 14 vCPU-minutes."]}}